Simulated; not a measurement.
{"series": "Core levels after adsorption of H2S on the close-packed faces of bare metals", "what_changes": "the metal", "about": "These values are gathered from the members' own records, and the series may have further members that aren't given here. A pair of members is compared in the methods that have both. The methods disagree on it if two put it in opposite orders, each by more than any stated margin, and it's otherwise too close to tell if one is within that margin. Signs are counted likewise. A percentage is null where the mean size is within the margin. Agreement between methods doesn't show that they're right.", "quantities": [{"quantity": "S 2p3/2 binding energy from the Fermi level, in eV", "methods_and_checks": ["Plane-wave PAW DFT in VASP 6.6.1, as the difference of total energies with and without a core hole, corrected on a surface for the hole's periodic images. Each functional takes the same structure, which r²SCAN+rVV10 in our DFT code relaxed, mostly from a learned potential's proposal. Each element's binding energies are tied to one measured line, so the functionals' agreement on their size shows little, and it's their changes between members that test them. The runs have a frozen core, and on our test molecules r²SCAN's 2p shifts of Al, Si, P and S were on average 6 to 7% larger than all-electron PySCF's, by up to 0.6 eV, and some metals' were off by as large a share or more. A small shift whose initial- and final-state parts nearly cancel can be off by a larger one. A member with unlike atoms of an element gives the sort that its note names. Unless the quantity names an element, that atom can be of another element from one member to the next, as the one that binds comes first. Outside metals each face has its own zero, its vacuum level, so a change of binding energy between faces includes that of their potentials, and spectra wouldn't show it as it stands. Members can differ in their site and coverage, and their own records have the known errors."], "members": [{"member": "bare Co(0001)", "note": "2p3/2 of S in H2S, bonded to 2 H, and to 2 Co of the surface", "r²SCAN": 164.02, "RPBE": 163.98, "PBEsol": 163.97}, {"member": "bare Cu(111)", "note": "2p3/2 of S in H2S, bonded to 2 H, and to Cu of the surface", "r²SCAN": 164.03, "RPBE": 163.98, "PBEsol": 163.92}, {"member": "bare Mo(110)", "note": "2p3/2 of S in H2S, bonded to 2 H, and to 2 Mo of the surface", "r²SCAN": 164.24, "RPBE": 164.18, "PBEsol": 164.18}, {"member": "bare Ru(0001)", "note": "2p3/2 of S in H2S, bonded to 2 H, and to 2 Ru of the surface", "r²SCAN": 164.23, "RPBE": 164.17, "PBEsol": 164.15}, {"member": "bare Rh(111)", "note": "2p3/2 of S in H2S, bonded to 2 H, and to 2 Rh of the surface", "r²SCAN": 164.22, "RPBE": 164.15, "PBEsol": 164.13}, {"member": "bare W(110)", "note": "2p3/2 of S in H2S, bonded to 2 H, and to 2 W of the surface; its sort is unchecked against measurements", "r²SCAN": 164.31, "RPBE": 164.25, "PBEsol": 164.26}, {"member": "bare Ir(111)", "note": "2p3/2 of S in H2S, bonded to 2 H, and to Ir of the surface", "r²SCAN": 163.95, "RPBE": 163.92, "PBEsol": 163.85}], "agreement": {"margin": 0.1, "all methods": {"on_each_member's_sign": {"agree": 7, "disagree": 0}, "on_each_pair's_order": {"agree": 12, "disagree": 0, "too_close_to_tell": 9}}, "RPBE against r²SCAN": {"on_each_member's_sign": {"agree": 7, "disagree": 0}, "on_each_pair's_order": {"agree": 12, "disagree": 0, "too_close_to_tell": 9}, "mean_difference": -0.0529, "mean_absolute_difference_as_percent_of_the_mean_size": 0.0, "mean_absolute_difference_in_changes_between_members_as_percent_of_their_mean_size": 9.9}, "PBEsol against r²SCAN": {"on_each_member's_sign": {"agree": 7, "disagree": 0}, "on_each_pair's_order": {"agree": 12, "disagree": 0, "too_close_to_tell": 9}, "mean_difference": -0.0771, "mean_absolute_difference_as_percent_of_the_mean_size": 0.0, "mean_absolute_difference_in_changes_between_members_as_percent_of_their_mean_size": 18.0}}}, {"quantity": "shift from free H2S's S bonded to 2 H, in eV", "methods_and_checks": ["Plane-wave PAW DFT in VASP 6.6.1, as the difference of total energies with and without a core hole, corrected on a surface for the hole's periodic images. Each functional takes the same structure, which r²SCAN+rVV10 in our DFT code relaxed, mostly from a learned potential's proposal. Each element's binding energies are tied to one measured line, so the functionals' agreement on their size shows little, and it's their changes between members that test them. The runs have a frozen core, and on our test molecules r²SCAN's 2p shifts of Al, Si, P and S were on average 6 to 7% larger than all-electron PySCF's, by up to 0.6 eV, and some metals' were off by as large a share or more. A small shift whose initial- and final-state parts nearly cancel can be off by a larger one. A member with unlike atoms of an element gives the sort that its note names. Unless the quantity names an element, that atom can be of another element from one member to the next, as the one that binds comes first. Outside metals each face has its own zero, its vacuum level, so a change of binding energy between faces includes that of their potentials, and spectra wouldn't show it as it stands. Members can differ in their site and coverage, and their own records have the known errors."], "members": [{"member": "bare Co(0001)", "note": "2p3/2 of S in H2S, bonded to 2 H, and to 2 Co of the surface; counted from free H2S's S bonded to 2 H", "r²SCAN": -1.17, "RPBE": -1.44, "PBEsol": -1.13}, {"member": "bare Cu(111)", "note": "2p3/2 of S in H2S, bonded to 2 H, and to Cu of the surface; counted from free H2S's S bonded to 2 H", "r²SCAN": -1.32, "RPBE": -1.61, "PBEsol": -1.36}, {"member": "bare Mo(110)", "note": "2p3/2 of S in H2S, bonded to 2 H, and to 2 Mo of the surface; counted from free H2S's S bonded to 2 H", "r²SCAN": -1.33, "RPBE": -1.58, "PBEsol": -1.28}, {"member": "bare Ru(0001)", "note": "2p3/2 of S in H2S, bonded to 2 H, and to 2 Ru of the surface; counted from free H2S's S bonded to 2 H", "r²SCAN": -0.92, "RPBE": -1.17, "PBEsol": -0.87}, {"member": "bare Rh(111)", "note": "2p3/2 of S in H2S, bonded to 2 H, and to 2 Rh of the surface; counted from free H2S's S bonded to 2 H", "r²SCAN": -0.84, "RPBE": -1.08, "PBEsol": -0.78}, {"member": "bare W(110)", "note": "2p3/2 of S in H2S, bonded to 2 H, and to 2 W of the surface; counted from free H2S's S bonded to 2 H; its sort is unchecked against measurements", "r²SCAN": -0.97, "RPBE": -1.26, "PBEsol": -1.03}, {"member": "bare Ir(111)", "note": "2p3/2 of S in H2S, bonded to 2 H, and to Ir of the surface; counted from free H2S's S bonded to 2 H", "r²SCAN": -0.69, "RPBE": -0.93, "PBEsol": -0.71}], "agreement": {"margin": 0.1, "all methods": {"on_each_member's_sign": {"agree": 7, "disagree": 0}, "on_each_pair's_order": {"agree": 16, "disagree": 0, "too_close_to_tell": 5}}, "RPBE against r²SCAN": {"on_each_member's_sign": {"agree": 7, "disagree": 0}, "on_each_pair's_order": {"agree": 18, "disagree": 0, "too_close_to_tell": 3}, "mean_difference": -0.261, "mean_absolute_difference_as_percent_of_the_mean_size": 25.3, "mean_absolute_difference_in_changes_between_members_as_percent_of_their_mean_size": 8.6}, "PBEsol against r²SCAN": {"on_each_member's_sign": {"agree": 7, "disagree": 0}, "on_each_pair's_order": {"agree": 16, "disagree": 0, "too_close_to_tell": 5}, "mean_difference": 0.0114, "mean_absolute_difference_as_percent_of_the_mean_size": 4.4, "mean_absolute_difference_in_changes_between_members_as_percent_of_their_mean_size": 19.5}}}, {"quantity": "shift from the substrate's own line, of a surface atom that the species has changed, in eV", "methods_and_checks": ["Plane-wave PAW DFT in VASP 6.6.1, as the difference of total energies with and without a core hole, corrected on a surface for the hole's periodic images. Each functional takes the same structure, which r²SCAN+rVV10 in our DFT code relaxed, mostly from a learned potential's proposal. Each element's binding energies are tied to one measured line, so the functionals' agreement on their size shows little, and it's their changes between members that test them. The runs have a frozen core, and on our test molecules r²SCAN's 2p shifts of Al, Si, P and S were on average 6 to 7% larger than all-electron PySCF's, by up to 0.6 eV, and some metals' were off by as large a share or more. A small shift whose initial- and final-state parts nearly cancel can be off by a larger one. A member with unlike atoms of an element gives the sort that its note names. Unless the quantity names an element, that atom can be of another element from one member to the next, as the one that binds comes first. Outside metals each face has its own zero, its vacuum level, so a change of binding energy between faces includes that of their potentials, and spectra wouldn't show it as it stands. Members can differ in their site and coverage, and their own records have the known errors."], "members": [{"member": "bare Co(0001)", "note": "2p3/2 of surface Co bonded to 9 Co, and to S of the species; its own record has a doubt", "r²SCAN": -0.1, "RPBE": -0.12, "PBEsol": -0.14}, {"member": "bare Cu(111)", "note": "2p3/2 of surface Cu bonded to 9 Cu, and to S of the species", "r²SCAN": -0.02, "RPBE": -0.02, "PBEsol": -0.02}, {"member": "bare Mo(110)", "note": "3d5/2 of surface Mo bonded to 10 Mo, and to S of the species", "r²SCAN": -0.17, "RPBE": -0.19, "PBEsol": -0.19}, {"member": "bare Ru(0001)", "note": "3d5/2 of surface Ru bonded to 9 Ru, and to S of the species", "r²SCAN": -0.26, "RPBE": -0.25, "PBEsol": -0.24}, {"member": "bare Rh(111)", "note": "3d5/2 of surface Rh bonded to 9 Rh, and to S of the species", "r²SCAN": -0.15, "RPBE": -0.17, "PBEsol": -0.18}, {"member": "bare W(110)", "note": "4f7/2 of surface W bonded to 10 W, and to S of the species; its sort is unchecked against measurements", "r²SCAN": -0.19, "RPBE": -0.19, "PBEsol": -0.18}, {"member": "bare Ir(111)", "note": "4f7/2 of surface Ir bonded to 9 Ir, and to S of the species", "r²SCAN": -0.12, "RPBE": -0.13, "PBEsol": -0.14}], "agreement": {"margin": 0.1, "all methods": {"on_each_member's_sign": {"agree": 5, "disagree": 0, "too_close_to_tell": 2}, "on_each_pair's_order": {"agree": 4, "disagree": 0, "too_close_to_tell": 17}}, "RPBE against r²SCAN": {"on_each_member's_sign": {"agree": 5, "disagree": 0, "too_close_to_tell": 2}, "on_each_pair's_order": {"agree": 6, "disagree": 0, "too_close_to_tell": 15}, "mean_difference": -0.00857, "mean_absolute_difference_as_percent_of_the_mean_size": 7.9, "mean_absolute_difference_in_changes_between_members_as_percent_of_their_mean_size": null}, "PBEsol against r²SCAN": {"on_each_member's_sign": {"agree": 5, "disagree": 0, "too_close_to_tell": 2}, "on_each_pair's_order": {"agree": 4, "disagree": 0, "too_close_to_tell": 17}, "mean_difference": -0.0114, "mean_absolute_difference_as_percent_of_the_mean_size": 13.9, "mean_absolute_difference_in_changes_between_members_as_percent_of_their_mean_size": null}}}]}